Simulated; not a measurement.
{"formula": "Ge2P2S6", "space_group": "Pc", "property": "doping limits", "method": {"name": "r²SCAN+rVV10 supercells of the charged native defects, at one k-point, corrected for their size, and set against HSE06's band edges", "program": "VASP 6.6.1, with our DFT code for the band edges and the permittivity, and pydefect 0.10.1 for the correction", "known_error": "Where two crystals' limits differed by 0.75 eV or more, the one with the lower value had reached the higher measured carrier density in 26 of 26 p-type pairs, mostly against three oxides, and 36 of 47 n-type ones, and in wide gaps the limits can be too hopeful by 0.7 eV or more."}, "notes": ["A limit is the Fermi level at which the first of these native defects costs nothing, and says nothing of whether a dopant dissolves or is shallow.", "The remaining notes are on the crystal's structure and ground state.", "The gap in r²SCAN+rVV10 is typically 20 to 30% too narrow, by our tests."], "caution": "Some of these results are doubtful; see the notes after them.", "structure": {"cell": {"a": 6.398, "b": 7.442, "c": 11.456, "beta": 123.29}, "sites": [["Ge", "2a", 0, 0.0947, 0], ["Ge", "2a", 0.4294, 0.3554, 0.4645], ["P", "2a", 0.8321, 0.1365, 0.2346], ["P", "2a", 0.8292, 0.3556, 0.3659], ["S", "2a", 0.0524, 0.4567, 0.8591], ["S", "2a", 0.2018, 0.0715, 0.3388], ["S", "2a", 0.4757, 0.4519, 0.276], ["S", "2a", 0.649, 0.0689, 0.7574], ["S", "2a", 0.6759, 0.2262, 0.0384], ["S", "2a", 0.9667, 0.2328, 0.5529]], "relaxed_in": "r²SCAN+rVV10", "starting_structure": "a guess, made by putting other elements into another crystal's structure, and relaxing or resizing it with learned potentials"}, "values": {"host_band_gap_eV": 2.89, "p_type_limit_above_valence_band_eV": null, "n_type_limit_below_conduction_band_eV": 1.37, "growth_for_these_limits": "the best for each doping"}, "ground_state": {"method": "r²SCAN+rVV10", "program": "our DFT code", "energy_above_hull_meV_per_atom": 19, "magnetic_order": "none"}, "notes_on_the_results": {"notes": ["The limits are from vacancies of Ge, P and S; the vacancy of a whole P₂S₆ group; interstitial Ge, P and S; the antisites Ge on P, Ge on S, P on Ge, P on S, S on Ge and S on P. Of the sites of S, only three were calculated. Net charges are in brackets, with any spin. The elements' usual charges are no guide here, so each is taken with its electrons paired at growing charges of both signs, up to one that is too great for it, and beyond 4 only as far as its ions' full charges lead. Unpaired electrons are tried where one of those states has a level for them. A listed state needn't be the defect's stable one anywhere in the gap, and at a high charge may include carriers that the host traps beside it. A defect that rebuilds its bonds in a way that wasn't calculated may cost less, which would make a limit too hopeful. No group was calculated as an interstitial. The supercell has 60 atoms, and its images lie 9.8 Å apart. There, at one mean-value k-point, away from Γ, VASP relaxed 311 defect structures with PBEsol, and then, with r²SCAN+rVV10, each defect's best at each charge that it held. A relaxation stops, often at its first step in the second functional, once it is predicted to gain under 4 meV more in the first or 8 meV in the second, and that gain is counted. One that runs out of steps may have up to 50 meV left. The size correction (after Kumagai and Oba) uses a static permittivity of 9 to 21 by axis.", "Aligned by the mean electrostatic potential, HSE06's valence-band top lies 0.27 eV below r²SCAN+rVV10's, and its conduction-band bottom 0.27 eV above r²SCAN+rVV10's, whose gap is 2.35 eV with the supercell's settings. The chemical potentials are bounded by the crystal's competing phases, calculated in our DFT code with r²SCAN+rVV10 at 0 K. Any lower form of its own formula is ignored. These energies put the crystal 19 meV per atom above its competing phases of other formulas, which is within the functional's error, so it is taken as level with them, which narrows the chemical potentials' range or fixes them.", "p-type limit: not settled, since the whole cell rearranged around one form of interstitial P (5+), which might pin first. The structures that did settle put it at 0.56 eV or more, counted from the valence-band top into the gap. With the Fermi level at that value, P on Ge (+) costs nothing. This is with chemical potentials, counted from the elements at 0 K, of −0.47 eV for Ge, 0.00 eV for P and −0.36 eV for S, in equilibrium with elemental P, solid GeS₂ from the Materials Project and solid PS (structure by analogy). The limit depends on how stable solid PS really is, for which only a predicted structure was used.", "In that growth, with the Fermi level at the valence-band top, the formation energies, in the order in which the donors would pin it, are −0.56 eV for P on Ge (+), −0.97 eV for P on Ge (3+), −0.50 eV for interstitial Ge (2+), −0.84 eV for Ge on S (4+), −0.71 eV for the S vacancy (4+), −0.32 eV for the S vacancy (2+), −0.45 eV for interstitial Ge (3+, spin 1/2), −0.42 eV for interstitial P (3+), −0.47 eV for interstitial Ge (4+), −0.13 eV for Ge on S (3+, spin 1/2), −0.11 eV for Ge on P (3+), 0.01 eV for the S vacancy (3+, spin 1/2), 0.01 eV for interstitial P (4+, spin 1/2), 0.16 eV for interstitial S (2+), 0.17 eV for P on S (2+, spin 1/2), 0.11 eV for P on S (+), 0.48 eV for the P₂S₆ vacancy (4+), 0.40 eV for P on S (3+), 0.28 eV for Ge on S (2+), 0.47 eV for the P vacancy (3+), 0.36 eV for Ge on P (2+, spin 1/2), 0.71 eV for interstitial S (4+), 0.36 eV for interstitial P (2+, spin 1/2), 0.93 eV for interstitial P (5+), 1.09 eV for S on Ge (4+), 1.22 eV for interstitial S (3+, spin 1/2), 0.41 eV for Ge on P (+), 0.49 eV for the S vacancy (+, spin 1/2), 1.24 eV for S on Ge (2+), 1.89 eV for the P₂S₆ vacancy (3+, spin 1/2), 1.28 eV for the P vacancy (2+, spin 1/2), 0.81 eV for interstitial P (+), 2.63 eV for S on P (3+), 0.91 eV for interstitial S (+, spin 1/2), 0.95 eV for S on Ge (+, spin 1/2), 1.04 eV for the P vacancy (+), 1.16 eV for interstitial Ge (+, spin 1/2), 2.58 eV for S on P (2+, spin 1/2), 1.38 eV for Ge on S (+, spin 1/2) and 1.99 eV for S on P (+). Where a defect costs more at a greater charge, by these energies it never takes that charge with the Fermi level in the gap. For the Ge vacancy (2+), the Ge vacancy (4+), the S vacancy (5+), the P₂S₆ vacancy (2+), a lower form of interstitial S (4+), Ge on S (6+), Ge on S (5+), P on S (5+), P on S (7+) and S on Ge (3+) there is only a rough estimate from PBEsol, by which each would pin the Fermi level later. P on Ge (+) has 3 S at 2.17 to 2.20 Å, where Ge had 3 S at 2.44 to 2.52 Å, and lies 0.4 Å off the site.", "n-type limit: 1.37 eV, counted from the conduction-band bottom into the gap. With the Fermi level there, the Ge vacancy (2−) costs nothing. This is in the same growth. The limit depends on how stable solid PS really is, for which only a predicted structure was used.", "In that growth, with the Fermi level at the conduction-band bottom, the formation energies, in the order in which the acceptors would pin it, are −2.73 eV for the Ge vacancy (2−), −0.90 eV for Ge on P (−), −3.57 eV for the Ge vacancy (4−), −0.81 eV for P on S (−), −3.10 eV for S on Ge (4−), −2.15 eV for the P vacancy (3−), −0.69 eV for the Ge vacancy (−, spin 1/2), −1.32 eV for P on Ge (2−, spin 1/2), −1.91 eV for Ge on P (3−), −1.26 eV for S on Ge (2−), −3.08 eV for the P vacancy (5−), −2.31 eV for the P vacancy (4−, spin 1/2), −1.72 eV for S on Ge (3−, spin 1/2), −1.55 eV for P on Ge (3−), −2.46 eV for S on P (5−), −1.91 eV for S on P (4−, spin 1/2), −2.71 eV for S on P (6−, spin 1/2), −1.71 eV for interstitial S (4−), −1.59 eV for P on Ge (4−, spin 1/2), −0.75 eV for Ge on P (2−, spin 1/2), −0.67 eV for interstitial S (2−), −1.65 eV for S on Ge (5−, spin 1/2), −0.66 eV for the S vacancy (2−), −1.96 eV for S on Ge (6−), −0.91 eV for interstitial S (3−, spin 1/2), −1.10 eV for the S vacancy (4−), −0.82 eV for the S vacancy (3−, spin 1/2), −0.74 eV for S on P (3−), −0.47 eV for P on S (2−, spin 1/2), −0.71 eV for P on S (3−), −0.60 eV for interstitial P (3−), −0.37 eV for the P vacancy (2−, spin 1/2), −0.09 eV for Ge on S (2−), 0.01 eV for P on Ge (−), 0.08 eV for interstitial P (−), 0.33 eV for interstitial Ge (4−), 0.26 eV for interstitial Ge (3−, spin 1/2), 0.21 eV for interstitial Ge (2−), 0.24 eV for the P vacancy (−), 0.50 eV for S on P (2−, spin 1/2), 0.52 eV for interstitial P (2−, spin 1/2), 0.78 eV for Ge on S (3−, spin 1/2), 0.35 eV for S on Ge (−, spin 1/2), 1.48 eV for Ge on S (4−), 1.05 eV for interstitial S (−, spin 1/2), 1.11 eV for Ge on S (−, spin 1/2), 1.33 eV for S on P (−) and 1.70 eV for interstitial Ge (−, spin 1/2). Where a defect costs more at a greater charge, by these energies it never takes that charge with the Fermi level in the gap. For a lower form of the S vacancy (4−), the P₂S₆ vacancy (2−), the P₂S₆ vacancy (4−), a lower form of interstitial Ge (2−), a lower form of Ge on S (4−), a lower form of P on S (3−), a lower form of S on Ge (6−), a lower form of S on P (5−) and S on P (7−) there is only a rough estimate from PBEsol, by which each would pin the Fermi level later. Around the Ge vacancy (2−), its 3 nearest S (at first 2.44 to 2.55 Å away) move by 0.1 to 0.4 Å outwards.", "HSE06 often falls short in a gap this wide. DD-RSH-CAM, a hybrid whose exact exchange follows the crystal's screening in r²SCAN, puts the band edges 3.2 eV apart, by our DFT code and without spin–orbit coupling. With its edges in place of HSE06's, the same defects would give an n-type limit of 1.59 eV. In our tests on four oxides and nitrides, published n-type limits lay within about 0.2 eV of DD-RSH-CAM's, and three p-type ones between the two hybrids'.", "P on Ge (2+) is left out, since it doesn't hold that charge here, and takes electrons from the valence band or from distant atoms. The Ge vacancy (3−), the S vacancy (−) and interstitial P (4−) are left out, since each doesn't hold that charge here, and gives electrons to the conduction band or to distant atoms. Whether a defect holds a charge was tested only in PBEsol or r²SCAN, so a state that is left out might be held with the Fermi level between r²SCAN's band edge and HSE06's. A hole or an electron in a wide orbital that is made of a band's own states is taken to move with that band's edge from r²SCAN to HSE06. The formation energies above include that change, which is 0.27 eV for the S vacancy (3+, spin 1/2), 0.27 eV for interstitial S (3+, spin 1/2), 0.55 eV for Ge on S (4−) and 0.27 eV for Ge on S (3−, spin 1/2)."]}, "run_times": {"this_property": ["Our DFT code, r²SCAN single point (20 atoms, 24 k-points): 17 s on 4 vCPUs (AMD EPYC).", "Our DFT code, r²SCAN single point (20 atoms, 90 k-points): 13 s on 16 vCPUs (AMD EPYC).", "Our DFT code, r²SCAN single point with band energies, 2 runs (20 atoms, 24 k-points): 14 s (bands at 33 k-points) and 28 s (bands at 75 k-points) on 16 vCPUs (AMD EPYC).", "Our DFT code, r²SCAN single point with band energies (20 atoms, 24 k-points, bands at 9 k-points): 22 s on 4 vCPUs (AMD EPYC).", "Our DFT code, HSE06 single point with band energies (20 atoms, 24 k-points, bands at 3 k-points): 5.4 min on 16 vCPUs (AMD EPYC).", "Our DFT code, r²SCAN single point with band energies (20 atoms, 54 k-points, bands at 4 k-points): 7 s on 16 vCPUs (AMD EPYC).", "Our DFT code, r²SCAN DFPT Γ-point phonons, permittivity and Born charges with their ground state (20 atoms, 36 k-points, further k-points of its own for the field's response): 91 s on 16 vCPUs (AMD EPYC).", "pydefect, finite-size charge corrections, 401 runs: 2 to 4 s each on 4 vCPUs, summing to 19 min.", "Our DFT code, r²SCAN DFPT permittivity and Born charges with their ground state (20 atoms, 36 k-points, further k-points of its own for the field's response): 48 s on 16 vCPUs (Intel Xeon).", "Our DFT code, RPA@r²SCAN dielectric matrix at one q-point with its ground state (20 atoms, 2 k-points, 1,902 empty bands, 150 eV screening cutoff): 56 s on 16 vCPUs (AMD EPYC).", "Our DFT code, DD-RSH-CAM single point (20 atoms, 24 k-points): 3.1 min on 16 vCPUs (AMD EPYC).", "Our DFT code, DD-RSH-CAM's screened stand-in single point with band energies (20 atoms, 24 k-points, bands at 3 k-points): 6.8 min on 16 vCPUs (Intel Xeon).", "Its runs, timed or not, include those on the perfect crystal, and any on an element, but not those behind its hull of competing phases."]}}